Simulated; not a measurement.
{"formula": "ScSbSe3", "space_group": "P2_1/m", "property": "Seebeck coefficient against doping and temperature", "of": {"carriers": "electrons"}, "method": {"name": "Boltzmann equation at a constant relaxation time, on HSE06's bands with spin–orbit coupling, as our own script fitted them to its levels and r²SCAN's", "program": "The DFT code and BoltzTraP2 26.3.1", "known_error": "In our tests on 16 doped crystals with gaps under 1 eV in r²SCAN, it missed 66 measured coefficients by 20 μV/K in the median, and nine in ten by under 70. Our checks add no k-points between the lines that a note describes, so a value can occasionally be off by several times what they show, above all where many bands cross near an edge, as in a supercell."}, "notes": ["Each mass is that of one parabolic band with as many electrons and the same conductivity or Seebeck coefficient. Those are of the electrons alone, and count the undoped crystal's own among them.", "While one sign of carrier conducts, the coefficient depends on how the relaxation time changes with energy, and not on its length. The second set of values has scattering in proportion to the density of states, which in doped crystals missed measurements by more, nearly always falling short, and sometimes had the wrong sign.", "The highest power factor is sought among the dopings of 10¹⁷ to 10²¹ per cm³ that give the coefficient the carriers' own sign, and leave the Fermi level within 0.5 eV of the gap.", "Doping only moves the Fermi level in the static crystal's bands, which is crude at 10²¹ per cm³. Phonon drag and polarons are left out, and whether the crystal can be so doped or so heated isn't calculated.", "The remaining notes are on the crystal's structure and ground state.", "Without spin–orbit coupling, a narrow gap in r²SCAN+rVV10 of a compound of Sb, Te, Hg or Tl can be too wide as well as too narrow."], "caution": "Some of these results are doubtful; see the notes after them.", "values": {"net_doping_per_cm3": [1e+18, 1e+19, 1e+20, 1e+21], "seebeck_coefficient_microvolt_per_K": {"300 K": [-504, -306, -118, -25], "600 K": [-573, -375, -181, -56], "900 K": [-599, -423, -229, -90]}, "seebeck_coefficient_with_scattering_by_density_of_states_microvolt_per_K": {"300 K": [-486, -288, -102, 40], "600 K": [-550, -352, -157, 24], "900 K": [-545, -386, -190, -1]}, "seebeck_coefficient_by_axis_microvolt_per_K": {"best conducting": {"300 K": [-510, -312, -123, -22], "600 K": [-579, -381, -186, -48], "900 K": [-615, -425, -230, -77]}, "second": {"300 K": [-492, -294, -103, -26], "600 K": [-557, -359, -166, -73], "900 K": [-574, -413, -222, -120]}, "third": {"300 K": [null, null, null, -115], "600 K": [null, null, null, -144], "900 K": [null, null, null, -168]}}, "conductivity_over_relaxation_time_1e18_per_ohm_m_s": {"300 K": [0.043, 0.43, 4.1, 26], "600 K": [0.04, 0.39, 3.8, 25], "900 K": [0.036, 0.35, 3.4, 23]}, "conductivity_over_relaxation_time_by_axis_1e18_per_ohm_m_s": {"best conducting": {"300 K": [0.089, 0.89, 8.7, 61], "600 K": [0.085, 0.85, 8.3, 57], "900 K": [0.078, 0.77, 7.5, 50]}, "second": {"300 K": [0.041, 0.4, 3.5, 16], "600 K": [0.033, 0.33, 3.0, 17], "900 K": [0.028, 0.27, 2.5, 17]}, "third": {"300 K": [null, null, null, 1.9], "600 K": [null, null, null, 1.9], "900 K": [null, null, null, 1.7]}}, "undoped_seebeck_coefficient_microvolt_per_K": {"600 K": 88, "900 K": 69}, "undoped_seebeck_coefficient_with_scattering_by_density_of_states_microvolt_per_K": {"600 K": 456, "900 K": 295}, "undoped_seebeck_coefficient_by_axis_microvolt_per_K": {"best conducting": {"600 K": -519, "900 K": -314}, "second": {"600 K": 400, "900 K": 301}, "third": {"600 K": 940, "900 K": 651}}, "undoped_conductivity_over_relaxation_time_1e18_per_ohm_m_s": {"600 K": 0.00016, "900 K": 0.0083}, "undoped_conductivity_over_relaxation_time_by_axis_1e18_per_ohm_m_s": {"best conducting": {"600 K": 0.00021, "900 K": 0.012}, "second": {"600 K": 0.00019, "900 K": 0.0094}, "third": {"600 K": 8e-05, "900 K": 0.0039}}, "undoped_carriers_of_each_sign_per_cm3": {"600 K": 1800000000000000.0, "900 K": 1e+17}, "fermi_level_above_the_conduction_band_bottom_eV": {"300 K": [-0.09, -0.03, 0.05, 0.34], "600 K": [-0.23, -0.11, 0.03, 0.31], "900 K": [-0.4, -0.22, -0.02, 0.28]}, "conductivity_mass_in_electron_masses": {"300 K": [0.65, 0.65, 0.69, 1.1], "600 K": [0.71, 0.71, 0.74, 1.1], "900 K": [0.8, 0.8, 0.83, 1.2]}, "seebeck_mass_in_electron_masses": {"300 K": [1.1, 1.1, 0.95, 0.84], "600 K": [0.93, 0.92, 0.88, 0.95], "900 K": [0.9, 0.9, 0.88, 1.1]}, "highest_power_factor_over_relaxation_time_1e10_W_per_m_K2_s": {"300 K": 6.2, "600 K": 13, "900 K": 20}, "doping_at_that_power_factor_per_cm3": {"300 K": 5e+19, "600 K": 1e+20, "900 K": 3e+20}, "seebeck_coefficient_at_that_power_factor_microvolt_per_K": {"300 K": -168, "600 K": -166, "900 K": -159}, "gap_of_these_bands_eV": 1.08}, "structure": {"cell": {"a": 7.007, "b": 3.888, "c": 9.657, "beta": 89.94}, "sites": [["Sc", "2e", 0.0688, 0.25, 0.326], ["Sb", "2e", 0.4195, 0.25, 0.7017], ["Se", "2e", 0.0876, 0.25, 0.8323], ["Se", "2e", 0.397, 0.25, 0.1587], ["Se", "2e", 0.7772, 0.25, 0.5095]], "relaxed_in": "r²SCAN+rVV10", "starting_structure": "a calculated one from the Alexandria database"}, "ground_state": {"method": "r²SCAN+rVV10", "program": "dft", "energy_above_hull_meV_per_atom": 27, "magnetic_order": "none"}, "notes_on_the_results": {"notes": ["The bands are r²SCAN's, corrected by a fit to HSE06's own levels at 38 k-points. Near the edges the fit misses a point that is left out of it by about 6 meV, on average.", "The bands have a gap of 1.08 eV, against a gap of 0.77 eV in r²SCAN with spin–orbit coupling.", "Within 0.3 eV of their bottom, the conduction bands have minima at the zone-boundary point k = (0, 0, 0.5) (one valley). Here k is in the reciprocal axes of the conventional cell. Valleys with a barrier of under 15 meV between them count as one. Where two bands cross, the interpolation can make the crossing look like a valley.", "The sums count the calculated bands' states within 1.2 eV of the band edges, with BoltzTraP2's limit on the Fermi function's argument (fd._FD_XMAX) set to 60. For the second set, our script finds the mean squared velocity at each energy in bins of 0.005 meV, on up to eight randomly shifted k-meshes.", "BoltzTraP2 interpolated the bands from 767 k-points that symmetry leaves distinct, and misses further points near the edges by about 1 meV. The crystal's lattice planes lie up to 9.7 Å apart, so each k-point near a band edge was put on a line of 12 across the zone, at right angles to those planes. As a check, the sums were repeated with lines of half as many, and with a Fourier series that is smoother from one line to the next, each time with other random shifts. That changes the given tables of Seebeck coefficients and conductivities by 1% or less, with a coefficient's size taken as at least 86 μV/K and at most 500. The values along an axis are null wherever it conducts under 2% as well as the best, since the fit's errors of a few meV can exceed the bands' own dispersion along it.", "The undoped crystal's own electrons and holes change the coefficient by 10 μV/K or more up to 10¹⁸ per cm³ at 900 K, and the second set's often at heavier doping and lower temperature too. Those values hang on the gap, and on giving electrons and holes the same relaxation time.", "The undoped values hang on the gap, and the coefficient above all on the assumption that electrons and holes have the same relaxation time. At 600 K they hold only for a perfect crystal, since a real one's defects can outnumber so few carriers. At 300 K so few carriers cross the gap that they aren't given.", "The values without an axis are for grains of all orientations side by side. In so low a symmetry the axes are the conductivity's principal ones, which are found anew at each doping and temperature. It can conduct under 5% as well along the third as it does at best, so the coefficient there is of little use, and a few carriers of the other sign can set it."]}, "run_times": {"this_property": ["r²SCAN single point, 2 runs (10 atoms): 7 s (36 k-points) and 13 s (144 k-points) on 4 vCPUs (AMD EPYC).", "r²SCAN single point with band energies (10 atoms, 96 k-points, bands at 139 k-points): 12 s on 16 vCPUs (AMD EPYC).", "r²SCAN single point with band energies (10 atoms, 96 k-points, bands at 40 k-points): 18 s on 4 vCPUs (AMD EPYC).", "r²SCAN+SOC single point with band energies, 13 runs (10 atoms, 72 k-points): from 18 s (bands at 8 k-points) to 65 s (bands at 83 k-points) on 16 vCPUs, summing to 8.4 min.", "Gaussian-process model of a hybrid's correction to the bands, 3 runs: 2 s each on 4 vCPUs (AMD EPYC), summing to 6 s.", "HSE06+SOC single point with band energies, 3 runs (10 atoms, 18 k-points, light settings): from 2.8 min (bands at 9 k-points) to 2.9 min (bands at 12 k-points) on 16 vCPUs (AMD EPYC), summing to 8.6 min.", "BoltzTraP2, band interpolation and Boltzmann transport, 3 runs (10 atoms, 7 bands): from 12 s (767 irreducible k-points) to 14 s (599 irreducible k-points) on 4 vCPUs (AMD EPYC), summing to 40 s.", "BoltzTraP2, band interpolation and search for valleys (10 atoms, 7 bands, 358 irreducible k-points): 5 s on 4 vCPUs (AMD EPYC).", "Together these used 4.7 vCPU-hours."]}}